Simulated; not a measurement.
{"formula": "Ba2YScS5", "space_group": "Cmc2_1", "property": "Bader charges", "method": {"name": "r²SCAN+rVV10, with Bader's analysis of the density", "program": "our DFT code", "known_error": "In our tests on over 100 crystals, our DFT code's and VASP's mean charges of an element differed by 0.01 e in the median, and by about 0.3 e at most, in perchlorates, where our DFT code's match a calculation with all the electrons."}, "notes": ["Sites are numbered by element in the order of the structure's list, and are given only where an element's atoms differ by 0.05 e or more.", "A Bader charge is not an oxidation state: in a salt it's usually smaller, and in an alloy it also counts how the atoms share the space.", "Our own script averages the atoms' charges, and gives any maximum of the density on a bond between two like atoms of a non-metal or metalloid to those atoms.", "The remaining notes are on the crystal's structure and ground state.", "The gap in r²SCAN+rVV10 is typically 20 to 30% too narrow, by our tests."], "structure": {"cell": {"a": 4.187, "b": 17.012, "c": 13.14}, "sites": [["Ba", "4a", 0, 0.1066, 0], ["Ba", "4a", 0, 0.1425, 0.3844], ["Y", "4a", 0, 0.2121, 0.673], ["Sc", "4a", 0, 0.4736, 0.2348], ["S", "4a", 0, 0.0517, 0.64], ["S", "4a", 0, 0.2832, 0.0375], ["S", "4a", 0, 0.3234, 0.3059], ["S", "4a", 0, 0.3726, 0.6905], ["S", "4a", 0, 0.4899, 0.9119]], "relaxed_in": "r²SCAN+rVV10", "starting_structure": "a calculated one from the Alexandria database"}, "values": {"mean_charges_e": {"Ba": 1.48, "Y": 2.02, "Sc": 1.85, "S": -1.36}, "charges_of_unlike_sites_e": {"S1": -1.32, "S2": -1.39, "S3": -1.41, "S4": -1.4, "S5": -1.31}, "mean_basin_volumes_Å3": {"Ba": 25.9, "Y": 14.8, "Sc": 10.9, "S": 31.3}}, "ground_state": {"method": "r²SCAN+rVV10", "program": "our DFT code", "energy_above_hull_meV_per_atom": 56, "magnetic_order": "none"}, "run_times": {"this_property": ["Our DFT code, r²SCAN+rVV10 single point with Bader charges (18 atoms, 96 k-points): 18 s on 16 vCPUs (AMD EPYC)."]}}